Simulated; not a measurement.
{"formula": "RuP3O9", "space_group": "P2_1/c", "property": "Bader charges", "method": {"name": "r²SCAN, with Bader's analysis of the density", "program": "our DFT code", "known_error": "In our tests on over 100 crystals, our DFT code's and VASP's mean charges of an element differed by 0.01 e in the median, and by about 0.3 e at most, in perchlorates, where our DFT code's match a calculation with all the electrons."}, "notes": ["Sites are numbered by element in the order of the structure's list, and are given only where an element's atoms differ by 0.05 e or more.", "A Bader charge is not an oxidation state: in a salt it's usually smaller, and in an alloy it also counts how the atoms share the space.", "Our own script averages the atoms' charges, and gives any maximum of the density on a bond between two like atoms of a non-metal or metalloid to those atoms.", "The remaining notes are on the crystal's structure and ground state.", "A real form can lie above another if it is made at high pressure or temperature. DFT can also misrank two forms, as r²SCAN puts rutile above anatase, and hcp Co above bcc.", "r²SCAN can choose the wrong magnetic order, or give one to a crystal that really has none."], "caution": "The crystal's structure or ground state is in some doubt; see the notes after the results.", "values": {"mean_charges_e": {"Ru": 1.76, "P": 3.89, "O": -1.49}, "charges_of_unlike_sites_e": {"O1": -1.45, "O2": -1.44, "O3": -1.6, "O4": -1.45, "O5": -1.41, "O6": -1.43, "O7": -1.6, "O8": -1.44, "O9": -1.59}, "mean_basin_volumes_Å3": {"Ru": 12.0, "P": 2.9, "O": 16.2}}, "structure": {"cell": {"a": 6.328, "b": 15.426, "c": 8.396, "beta": 106.71}, "sites": [["Ru", "4e", 0.1197, 0.1359, 0.3783], ["P", "4e", 0.1513, 0.0445, 0.7218], ["P", "4e", 0.21, 0.1594, 0.0165], ["P", "4e", 0.4082, 0.614, 0.2031], ["O", "4e", 0.0594, 0.0044, 0.344], ["O", "4e", 0.0667, 0.1488, 0.1293], ["O", "4e", 0.1761, 0.0728, 0.9077], ["O", "4e", 0.1842, 0.2341, 0.9027], ["O", "4e", 0.1863, 0.123, 0.6268], ["O", "4e", 0.1978, 0.6634, 0.1392], ["O", "4e", 0.3609, 0.5172, 0.2506], ["O", "4e", 0.4445, 0.1118, 0.4064], ["O", "4e", 0.4649, 0.1531, 0.1198]], "relaxed_in": "r²SCAN", "starting_structure": "a calculated one from the Materials Project"}, "ground_state": {"method": "r²SCAN", "program": "our DFT code", "energy_above_hull_meV_per_atom": 12, "magnetic_order": "ferromagnetic", "kind_of_order_is_decided_in_this_method": false}, "notes_on_the_results": {"notes": ["The basins leave out 15% of the cell, where the density is under 0.001 electrons per bohr³.", "The remaining notes are on the crystal's structure and ground state.", "The crystal lies 12 meV per atom above another structure of this formula, one from the Materials Project in space group P-1.", "The magnetic order is undecided, since the lowest states are too close to rank with confidence.", "The gap depends on the order: in r²SCAN and on the same k-points, another state, with opposed spins and no net moment, has a gap that is 0.07 eV wider.", "Without a U, the gap in r²SCAN of a compound with moments on an open d shell can be several times too narrow.", "The ground state leaves out spin–orbit coupling, which is strong on Ru, and can change or remove the moments, and with them the order and any gap."]}, "run_times": {"this_property": ["Our DFT code, r²SCAN single point with Bader charges (52 atoms, 60 k-points, spin-polarised): 2.9 min on 16 vCPUs (AMD EPYC)."]}}